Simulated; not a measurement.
{"formula": "Ba2RhPd4Sb3", "space_group": "P-4m2", "property": "magnetic ground state among collinear orders", "method": {"name": "r²SCAN", "program": "dft", "known_error": "On metals with no moment on V to Ni or in an f shell in our tests, it told rightly whether a magnet has a net moment or is an antiferromagnet in 4 of 7, gave moments to 7 of 18 that have no magnetic order, and made weak magnets' moments several times too large. Its competing phases and elements may have used any of our builds. Put on one zero, their energies agreed within 0.13 meV per atom in nine of ten, but about one magnetic run in fifty ended in another state."}, "notes": ["The moments are spins alone, and a site's is that within a sphere whose radius is about 0.4 of its atom's shortest bond.", "A label such as Pd3 counts that element's sites, in the structure's order.", "The values with spin–orbit coupling rest on a further run, with no atom moved and the spins started along c. All the others leave it out.", "The magnetic orders were compared without spin–orbit coupling, which is strong on Rh, and can change which is lowest.", "r²SCAN can give a metal moments that are too large, or that the real one lacks, and can choose the wrong order."], "caution": "Some of these results are doubtful; see the notes after them.", "values": {"magnetic_order": "ferromagnetic", "kind_of_order_is_decided_in_this_method": false, "net_moment_μB_per_formula_unit": 1.11, "magnetisation_T": 0.055, "site_moments_μB": {"Rh": 0.76, "Pd3": 0.13}, "spin_polarisation_at_fermi_level_percent": -21, "with_spin_orbit": {"sizes_of_spin_moments_μB": {"Rh": 0.75}, "net_spin_moment_μB_per_formula_unit": 1.11}, "without_it_on_the_same_k_points": {"sizes_of_spin_moments_μB": {"Rh": 0.77}, "net_spin_moment_μB_per_formula_unit": 1.15}, "list_of_orders": [{"order": "parallel spins", "energy_meV_per_magnetic_atom": 0}, {"order": "spins opposed in none of the Rh–Rh pairs at 4.67 Å and all at 10.76 Å", "energy_meV_per_magnetic_atom": 13.7}, {"order": "spins opposed in 1/4 of the Rh–Rh pairs at 4.67 Å and none at 10.76 Å", "energy_meV_per_magnetic_atom": 18.6}, {"order": "spins opposed in half of the Rh–Rh pairs at 4.67 Å and all at 10.76 Å", "energy_meV_per_magnetic_atom": 23}]}, "structure": {"cell": {"a": 4.666, "c": 10.76}, "sites": [["Ba", "2g", 0, 0.5, 0.2443], ["Rh", "1a", 0, 0, 0], ["Pd", "1c", 0.5, 0.5, 0.5], ["Pd", "1d", 0, 0, 0.5], ["Pd", "2g", 0, 0.5, 0.8787], ["Sb", "1b", 0.5, 0.5, 0], ["Sb", "2g", 0, 0.5, 0.6258]], "relaxed_in": "r²SCAN", "starting_structure": "a calculated one from the Alexandria database"}, "ground_state": {"method": "r²SCAN", "program": "dft", "energy_above_hull_meV_per_atom": 119}, "notes_on_the_results": {"notes": ["By their coarse meshes of k-points, the list's energies can be several meV off.", "The polarisation is averaged over about 0.1 eV, and is negative since it favours the minority spin.", "The magnetic order is undecided, since the lowest states are too close to rank with confidence. One of them has opposed spins and no net moment, and the values are for another.", "This is the lowest state found from eight collinear starts. The list's distances and energies, per Rh, are from rougher runs with fewer k-points, on the structure relaxed from parallel spins. With the full k-points, and relaxed only where that promised a gain, the best other state lies 0.7 meV per Rh higher. The list leaves out further states, from +32 up."]}}